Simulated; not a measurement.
{"property": "core-level binding energies and their shifts (XPS)", "surface": "α-cristobalite SiO₂(101) with 4.9 single silanols per nm²", "species": "What this step leaves on the surface.", "step": "Co-reactant's ligand exchange, on α-cristobalite SiO₂(101) with 4.9 single silanols per nm²: first Hf(NEtMe)₄ binds at O–H and loses NEtMe as HNEtMe; and in this step tBuOH replaces the grafted group's NEtMe with OtBu, releasing HNEtMe", "equation": "O–Hf(NEtMe)₃* + tBuOH → O–Hf(NEtMe)₂(OtBu)* + HNEtMe", "notation": "A star marks what is bound to the surface. The atoms before a grafted atom count the surface's hydrogens that its ligands have taken, and it may be bonded to more. NEtMe is ethylmethylamido.", "molecules": ["Hf(NEtMe)₄, tetrakis(ethylmethylamido)hafnium (TEMAH)", "tBuOH, tert-butanol", "HNEtMe, ethylmethylamine"], "structure_from": "r²SCAN+rVV10 in our DFT code relaxed it, after a search with a learned potential. Nothing here shows that the step occurs, and the product may have lower forms.", "series": ["Core levels after a step on α-cristobalite SiO₂(101) with 4.9 single silanols per nm²: first HfL₄ binds at O–H and loses L as HL; and in this step tBuOH replaces the grafted group's L with OtBu, releasing HL, changing the ligand L", "Core levels after a step on α-cristobalite SiO₂(101) with 4.9 single silanols per nm²: first Hf(NEtMe)₄ binds at O–H and loses NEtMe as HNEtMe; and in this step HY replaces the grafted group's NEtMe with Y, releasing HNEtMe, changing the molecule HY"], "slab": "The slab was cut from the bulk crystal, with two sheets of tetrahedra. Its lowest layers are held at the bulk's places, and their cut bonds are capped with H. Its top was annealed with the learned potential PET-MAD-S 1.6, and r²SCAN+rVV10 then chose among several forms. Here its cell has 65 O, 32 Si, 40 H, Hf, 10 C and 2 N in all, on 1.63 nm², which makes 0.61 of the added species per nm².", "definition": "A binding energy is the energy that takes one electron out of that atom's core shell, with the other electrons relaxed and the nuclei held, as in the main line of an X-ray photoelectron spectrum (XPS). It counts from the clean face's vacuum level, with the substrate's own lines held where they are on the clean face, as spectra are aligned in practice. A measured spectrum counts from the sample's Fermi level, and so lies several eV lower, so it's the distances between the lines here, the substrate's included, that compare with one. A shift is this line less the other, so that a positive one is a higher binding energy. Its initial-state part is the change in the depth of the shell's Kohn–Sham level without a hole, and its final-state part is the rest, which is negative where the hole is better screened. Satellites, multiplets and vibrations are left out.", "method": "Plane-wave PAW DFT in VASP 6.6.1, in r²SCAN, HSE06 and PBEsol, all on that one structure, with a cutoff of 450 eV, real-space projectors, Gaussian smearing of 0.05 eV, the Γ point, and the Coulomb kernel cut off across the vacuum. The PAW files are O, Si_GW, H, Hf_sv_GW, C and N_GW. Each energy is the difference of two self-consistent total energies, with and without the hole (ΔSCF). The hole is spherical and has no spin, and the rest of the core is frozen. The runs have no spin. The electron leaves the slab. Our own classical correction turns the thin slab, with a hole in every cell, into a thick solid with one hole. It treats the hole as a charge in a layered dielectric (after Komsa and Pasquarello, Phys. Rev. Lett. 110, 095505, 2013), whose permittivity is the slab's own answer to a field in r²SCAN. With a hole the bands' fillings are held, with few or no empty bands, so VASP's warnings of too few bands and of their order are expected. The energy is minimised until a step gains under 3 meV, or for at most 16 steps (twice, if those still gain over 30), in PBEsol from the ground state's orbitals, and then in each other functional from the last one's. That aims at the state which grows out of the ground state, though where the hole pulls an empty level down, electrons can drift into it. Charges are Bader's, from critic2, and count the hole's own. They're only a rough guide to a shift, since a hole makes its atom's basin swell, and the border between two atoms of one element moves easily. So a species' gain of Bader electrons overstates what the hole draws from the slab, most of all where its atom is bonded to the surface. A bond here is a distance within about 0.4 Å of the sum of two covalent radii.", "scale": "The calculation gives only differences, so each functional is made to match one measured line of each element, which no shift depends on: Hf 4f7/2 at 14.2 eV from the Fermi level in hafnium (as given by the X-Ray Data Booklet), with HSE06 made to match r²SCAN on HfCl4 gas instead; O 1s at 539.9 eV in H2O gas (as given by Ozaki et al., 2016); N 1s at 405.52 eV in NH3 gas (as given by Jana and Herbert, 2023); C 1s at 290.84 eV in CH4 gas (as given by Wang and Chong, 2025); Si 2p3/2 at 107.1 eV in SiH4 gas (our estimate from the 107.3 eV that Ozaki et al., 2016 give for Si 2p, which we take for the doublet's centre). ", "known_errors": "Our lab check was on OH, water and small molecules on oxides, half of them on TiO₂. r²SCAN missed 14 measured shifts between two lines of one element in one sample by 0.30 eV on average, or 11% of their mean size (HSE06 by 0.31 eV and PBEsol by 0.29 eV), and by 1.1 at most, and had the right sign in 14 of the 14 of 0.2 eV or more. It missed 4 distances between lines of unlike elements by 0.34 eV on average, or 0.16% (HSE06 by 0.26 eV and PBEsol by 0.53 eV), and by 0.5 at most. That met our own marks. It had no case like this one, with such a species on this sort of substrate, so these values' errors may be larger. A transition metal's own line in a compound is less sure: r²SCAN missed 6 measured shifts of Ti, Cr, Fe and Co between gases by 0.45 eV on average, or 18% (HSE06 by 0.30 eV). The scale of Hf is set in a metallic crystal, and carries over to other materials less well. On such scales r²SCAN's binding energies of gases were off from measurements by -0.1 to +0.1 eV for Sn, -1.2 to -0.3 eV for Ti, -1.1 to -0.3 eV for Cr, +0.3 to +0.4 eV for Fe and +0.2 to +0.9 eV for Co (at most 0.3%), and no other element was tested. A distance between such a line and another element's has that error too, and shifts between like compounds should be surer. On the molecules by which we chose the PAW files, r²SCAN's shifts differed on average from those of all-electron PySCF, whose whole core relaxes, by 0.04 eV for Hf (2%; 3 molecules; 0.25 eV in the final-state part alone), 0.03 eV for O (2%; 8 molecules; 0.05 eV in the final-state part alone), 0.04 eV for N (1%; 8 molecules; 0.02 eV in the final-state part alone), 0.05 eV for C (1%; 10 molecules; 0.03 eV in the final-state part alone) and 0.18 eV for Si (7%; 6 molecules; 0.11 eV in the final-state part alone). In tests on a few insulators and semiconductors, a line moved by 0.03 eV on average and 0.16 at most with the holes twice as far apart, at the same coverage (21 holes, in PBEsol); by 0.03 eV on average and 0.10 at most with a thicker slab (9 holes, in PBEsol); by 0.01 eV on average and 0.08 at most with a finer k-mesh (15 holes, in PBEsol); by 0.03 eV on average and 0.13 at most with a cutoff of 600 eV and exact projectors (9 holes, in r²SCAN). Between our thin slabs of one compound, the distance of the substrate's own lines from each other varies by up to about 0.4 eV (0.7 in SrTiO₃). No shift of a surface species from a free molecule was checked against measurements, and such a one also has the error of the face's vacuum level. The lines are for this coverage, and include the field of the species in the other cells. In three PBEsol tests outside metals, a quarter of the coverage moved a line by 0.14 to 0.37 eV, or 14 to 27% of the species' change to the vacuum level. A line also depends on its structure: bonds 0.02 Å shorter moved one molecule's Hf 4f by 0.22 eV.", "substrate": {"about": "Its own lines are of a hole on one atom near the clean slab's middle, which is only 4 Å under its outermost atoms, moved by their initial-state shifts to the mean of that element's atoms there.", "binding_energy_eV": {"Si 2p3/2": {"r²SCAN": 108.64, "HSE06": 108.69, "PBEsol": 108.4}, "O 1s": {"r²SCAN": 537.97, "HSE06": 537.95, "PBEsol": 537.94}}, "electronic_permittivity_in_the_slab's_middle_in_r²SCAN": 2.2, "change_of_the_vacuum_level_from_the_clean_face's_in_r²SCAN_eV": -0.42}, "lines": [{"line": "Hf 4f7/2", "atom": "Hf1", "which_is": "Hf in C10H25HfN2O, bonded to O and 2 N, and to 2 O of the surface", "atoms_like_it_with_itself": 1, "bond_lengths_ang": {"O": [2.0], "N": [2.02, 2.05], "surface O": [1.98, 2.53]}, "height_over_the_clean_face's_outermost_heavy_atom_ang": 1.4, "binding_energy_eV": {"r²SCAN": 21.11, "HSE06": 21.13, "PBEsol": 20.79}, "shifts": [{"from": "free Hf(NEtMe)4's Hf bonded to 4 N", "eV": {"r²SCAN": 0.97, "HSE06": 1.0, "PBEsol": 0.93}, "initial-state_part_in_r²SCAN_eV": 1.29, "final-state_part_in_r²SCAN_eV": -0.32}], "in_r²SCAN": {"bader_charge_without_and_with_the_hole_e": [2.48, 2.54], "species'_gain_of_bader_electrons_with_the_hole": 0.21, "correction_for_the_hole's_images_already_included_eV": 2.24}}, {"line": "O 1s", "atom": "O2", "which_is": "O in C10H25HfN2O, bonded to C and Hf", "atoms_like_it_with_itself": 1, "bond_lengths_ang": {"C": [1.44], "Hf": [2.0]}, "hydrogen_bonds": ["accepted from O, 1.68 Å from the H"], "height_over_the_clean_face's_outermost_heavy_atom_ang": 1.4, "binding_energy_eV": {"r²SCAN": 536.3, "HSE06": 536.29, "PBEsol": 536.42}, "shifts": [{"from": "the substrate's own line", "eV": {"r²SCAN": -1.67, "HSE06": -1.66, "PBEsol": -1.52}, "initial-state_part_in_r²SCAN_eV": -0.84, "final-state_part_in_r²SCAN_eV": -0.83}, {"from": "free tBuOH's O bonded to H and C", "eV": {"r²SCAN": -1.97, "HSE06": -1.98, "PBEsol": -1.92}, "initial-state_part_in_r²SCAN_eV": 0.07, "final-state_part_in_r²SCAN_eV": -2.04}], "in_r²SCAN": {"bader_charge_without_and_with_the_hole_e": [-1.22, -0.72], "species'_gain_of_bader_electrons_with_the_hole": 0.13, "correction_for_the_hole's_images_already_included_eV": 2.24}}, {"line": "N 1s", "atom": "N3", "which_is": "N in C10H25HfN2O, bonded to 2 C and Hf", "atoms_like_it_with_itself": 2, "bond_lengths_ang": {"C": [1.44, 1.46], "Hf": [2.02]}, "height_over_the_clean_face's_outermost_heavy_atom_ang": 2.7, "binding_energy_eV": {"r²SCAN": 402.63, "HSE06": 402.68, "PBEsol": 402.8}, "shifts": [{"from": "free Hf(NEtMe)4's N bonded to 2 C and Hf", "eV": {"r²SCAN": -0.13, "HSE06": -0.13, "PBEsol": -0.14}, "initial-state_part_in_r²SCAN_eV": 0.33, "final-state_part_in_r²SCAN_eV": -0.46}], "in_r²SCAN": {"bader_charge_without_and_with_the_hole_e": [-1.3, -1.2], "species'_gain_of_bader_electrons_with_the_hole": 0.11, "range_of_the_like_atoms'_initial-state_shifts_from_this_one_eV": [0.0, 0.24], "correction_for_the_hole's_images_already_included_eV": 2.29}}, {"line": "C 1s", "atom": "C4", "which_is": "C in C10H25HfN2O, bonded to 2 H, N and C", "atoms_like_it_with_itself": 2, "bond_lengths_ang": {"H": [1.1, 1.1], "N": [1.46], "C": [1.53]}, "height_over_the_clean_face's_outermost_heavy_atom_ang": 2.2, "binding_energy_eV": {"r²SCAN": 290.56, "HSE06": 290.61, "PBEsol": 290.56}, "shifts": [{"from": "free Hf(NEtMe)4's C bonded to 2 H, N and C", "eV": {"r²SCAN": -0.25, "HSE06": -0.25, "PBEsol": -0.27}, "initial-state_part_in_r²SCAN_eV": 0.36, "final-state_part_in_r²SCAN_eV": -0.61}], "in_r²SCAN": {"bader_charge_without_and_with_the_hole_e": [0.46, -0.73], "species'_gain_of_bader_electrons_with_the_hole": 0.07, "range_of_the_like_atoms'_initial-state_shifts_from_this_one_eV": [0.0, 0.06], "correction_for_the_hole's_images_already_included_eV": 2.27}}, {"line": "C 1s", "atom": "C5", "which_is": "C in C10H25HfN2O, bonded to O and 3 C", "atoms_like_it_with_itself": 1, "bond_lengths_ang": {"O": [1.44], "C": [1.52, 1.52, 1.53]}, "height_over_the_clean_face's_outermost_heavy_atom_ang": 2.3, "binding_energy_eV": {"r²SCAN": 291.78, "HSE06": 291.86, "PBEsol": 291.83}, "shifts": [{"from": "free tBuOH's C bonded to O and 3 C", "eV": {"r²SCAN": -0.43, "HSE06": -0.43, "PBEsol": -0.48}, "initial-state_part_in_r²SCAN_eV": 0.52, "final-state_part_in_r²SCAN_eV": -0.95}], "in_r²SCAN": {"bader_charge_without_and_with_the_hole_e": [0.56, -0.54], "species'_gain_of_bader_electrons_with_the_hole": 0.09, "correction_for_the_hole's_images_already_included_eV": 2.28}}, {"line": "C 1s", "atom": "C6", "which_is": "C in C10H25HfN2O, bonded to 3 H and N", "atoms_like_it_with_itself": 1, "bond_lengths_ang": {"H": [1.09, 1.1, 1.1], "N": [1.44]}, "height_over_the_clean_face's_outermost_heavy_atom_ang": 3.9, "binding_energy_eV": {"r²SCAN": 290.61, "HSE06": 290.64, "PBEsol": 290.58}, "shifts": [{"from": "free Hf(NEtMe)4's C bonded to 3 H and N (the mean of 4 such atoms, at 290.79 eV in r²SCAN, which lie from 290.73 to 290.92)", "eV": {"r²SCAN": -0.17, "HSE06": -0.18, "PBEsol": -0.18}, "initial-state_part_in_r²SCAN_eV": 0.21, "final-state_part_in_r²SCAN_eV": -0.38}], "in_r²SCAN": {"bader_charge_without_and_with_the_hole_e": [0.42, -0.73], "species'_gain_of_bader_electrons_with_the_hole": 0.09, "correction_for_the_hole's_images_already_included_eV": 2.38}}, {"line": "C 1s", "atom": "C7", "which_is": "C in C10H25HfN2O, bonded to 3 H and N", "atoms_like_it_with_itself": 1, "bond_lengths_ang": {"H": [1.09, 1.1, 1.1], "N": [1.45]}, "height_over_the_clean_face's_outermost_heavy_atom_ang": 2.8, "binding_energy_eV": {"r²SCAN": 290.92, "HSE06": 290.95, "PBEsol": 290.89}, "shifts": [{"from": "free Hf(NEtMe)4's C bonded to 3 H and N (the mean of 4 such atoms, at 290.79 eV in r²SCAN, which lie from 290.73 to 290.92)", "eV": {"r²SCAN": 0.13, "HSE06": 0.13, "PBEsol": 0.13}, "initial-state_part_in_r²SCAN_eV": 0.59, "final-state_part_in_r²SCAN_eV": -0.46}], "in_r²SCAN": {"bader_charge_without_and_with_the_hole_e": [0.39, -0.76], "species'_gain_of_bader_electrons_with_the_hole": 0.08, "correction_for_the_hole's_images_already_included_eV": 2.3}}, {"line": "C 1s", "atom": "C8", "which_is": "C in C10H25HfN2O, bonded to 3 H and C", "atoms_like_it_with_itself": 5, "bond_lengths_ang": {"H": [1.09, 1.09, 1.09], "C": [1.52]}, "height_over_the_clean_face's_outermost_heavy_atom_ang": 2.3, "binding_energy_eV": {"r²SCAN": 289.93, "HSE06": 289.95, "PBEsol": 289.93}, "shifts": [{"from": "free tBuOH's C bonded to 3 H and C", "eV": {"r²SCAN": -0.55, "HSE06": -0.55, "PBEsol": -0.58}, "initial-state_part_in_r²SCAN_eV": 0.26, "final-state_part_in_r²SCAN_eV": -0.81}], "in_r²SCAN": {"bader_charge_without_and_with_the_hole_e": [0.02, -1.13], "species'_gain_of_bader_electrons_with_the_hole": 0.06, "range_of_the_like_atoms'_initial-state_shifts_from_this_one_eV": [-0.19, 0.22], "correction_for_the_hole's_images_already_included_eV": 2.27}}, {"line": "O 1s", "atom": "O9", "which_is": "surface O bonded to H and Si, and to Hf of the species", "atoms_like_it_with_itself": 1, "bond_lengths_ang": {"H": [0.97], "Si": [1.65], "species Hf": [2.53]}, "height_over_the_clean_face's_outermost_heavy_atom_ang": 0.0, "binding_energy_eV": {"r²SCAN": 538.78, "HSE06": 538.79, "PBEsol": 538.67}, "shifts": [{"from": "the substrate's own line", "eV": {"r²SCAN": 0.81, "HSE06": 0.83, "PBEsol": 0.73}, "initial-state_part_in_r²SCAN_eV": 0.72, "final-state_part_in_r²SCAN_eV": 0.09}], "in_r²SCAN": {"bader_charge_without_and_with_the_hole_e": [-1.48, -0.92], "correction_for_the_hole's_images_already_included_eV": 2.12}}, {"line": "O 1s", "atom": "O10", "which_is": "surface O bonded to Si, and to Hf of the species", "atoms_like_it_with_itself": 1, "bond_lengths_ang": {"Si": [1.59], "species Hf": [1.98]}, "height_over_the_clean_face's_outermost_heavy_atom_ang": -0.3, "binding_energy_eV": {"r²SCAN": 536.38, "HSE06": 536.36, "PBEsol": 536.4}, "shifts": [{"from": "the substrate's own line", "eV": {"r²SCAN": -1.59, "HSE06": -1.59, "PBEsol": -1.54}, "initial-state_part_in_r²SCAN_eV": -0.91, "final-state_part_in_r²SCAN_eV": -0.68}], "in_r²SCAN": {"bader_charge_without_and_with_the_hole_e": [-1.48, -0.84], "correction_for_the_hole's_images_already_included_eV": 2.12}}], "agreement_of_the_functionals": {"shifts_whose_sign_they_agree_on": 11, "shifts_whose_sign_they_disagree_on": 0, "their_mean_span": "0.05 eV, or 7% of the shifts' mean size"}, "clean_face's_top_atoms'_binding_energies_in_r²SCAN_eV": ["O bonded to H and Si, 0.3 Å deep: 538.52", "O bonded to 2 Si, 1.3 Å deep: 538.13", "O bonded to 2 Si, 1.9 Å deep: 538.04", "O bonded to 2 Si, 2.9 Å deep: 537.98"], "structure": {"about": "In Å, with z along the outward normal. The atoms with lines are numbered, and the rest of the species and the slab's nearest atoms follow.", "cell_ang": [[12.857, 0.0, 0.0], [-2.052, 12.692, 0.0], [0.0, 0.0, 23.0]], "atoms": ["Hf1 0.00 0.00 0.00", "O2 0.41 1.96 0.04", "N3 -1.57 -0.06 1.28", "C4 -2.77 0.63 0.83", "C5 1.12 2.84 0.92", "C6 -1.71 -0.68 2.57", "C7 2.45 -1.20 1.45", "C8 0.45 4.21 0.89", "O9 2.13 -0.04 -1.36", "O10 -0.99 -0.40 -1.67", "C -3.90 -0.31 0.40", "H -4.24 -0.93 1.24", "H -3.55 -0.98 -0.39", "H -4.75 0.25 0.03", "H -2.51 1.26 -0.03", "H -3.13 1.31 1.61", "H -0.75 -1.11 2.89", "H -2.45 -1.49 2.59", "H -2.01 0.05 3.34", "C -0.48 -3.24 0.29", "C 0.74 -2.84 1.10", "N 1.14 -1.45 0.88", "H -0.74 -4.28 0.46", "H -0.27 -3.12 -0.78", "H -1.35 -2.62 0.53", "H 1.58 -3.50 0.82", "H 0.55 -3.02 2.17", "H 2.78 -0.17 1.26", "H 3.21 -1.87 1.03", "H 2.46 -1.34 2.54", "C 1.07 2.27 2.33", "C 2.55 2.95 0.41", "H 1.61 2.91 3.03", "H 1.53 1.28 2.37", "H 0.04 2.18 2.66", "H 3.05 1.98 0.40", "H 2.56 3.34 -0.61", "H 3.14 3.63 1.03", "H 0.49 4.65 -0.11", "H -0.59 4.13 1.20", "H 0.96 4.89 1.58", "H 2.40 -0.96 -1.25", "Si -1.29 -0.98 -3.12", "Si 2.49 0.68 -2.80", "H -0.80 2.75 -0.81", "H -3.83 2.82 -1.34", "O -1.54 3.17 -1.33", "O 1.19 1.55 -3.15", "O -0.81 0.11 -4.24", "O -0.46 -2.35 -3.34", "O 0.04 4.87 -2.68", "O 2.72 -0.47 -3.91", "O 3.78 1.65 -2.68", "O -2.83 -1.39 -3.40", "O 2.66 -3.44 -1.69", "O -1.64 -4.70 -2.70", "H 3.57 -3.46 -1.37", "O -5.36 -1.54 -2.69", "Si -0.58 -3.92 -3.66", "O -4.74 2.85 -1.66", "O 0.89 -4.53 -3.38", "O 2.57 5.01 -3.35", "Si -1.22 3.86 -2.75", "Si -4.29 -0.76 -3.64", "Si -0.01 1.52 -4.25"]}, "run_times": ["the ground state of a slab in VASP, in PBEsol and then r²SCAN and then HSE06, with its answer to a field (150 atoms): 2,079 s on 16 vCPUs (AMD EPYC).", "a core hole of a slab in VASP, in PBEsol and then r²SCAN and then HSE06, 10 runs (150 atoms): 861 to 1,664 s each on 16 vCPUs (AMD EPYC, Intel Xeon)."]}